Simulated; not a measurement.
{"formula": "PbSn5Cl12", "space_group": "C2/m", "property": "Mössbauer parameters", "of": {"nucleus": "119Sn"}, "method": {"name": "r²SCAN+rVV10", "program": "dft", "known_error": "In our tests its isomer shifts missed 27 measured ones by 0.12 mm/s on average, and its splittings were typically a quarter off, and too large for tin(II)."}, "notes": ["The parameters are for atoms at rest. Velocities are for the γ ray of 23.87 keV. The splitting has the sign of eQVzz, for the excited level's tabulated quadrupole moment Q of −132 mb (Stone, IAEA, INDC(NDS)-0833, 2021). A site's number counts its element's sites in the structure's order.", "The isomer shift is against CaSnO₃ or SnO₂, from the density at the nucleus by a straight line that is fitted to the measured shifts of 27 sites. How well it ranks similar crystals hasn't been tested.", "Spin–orbit coupling is left out, which can move the gradients at and beside Pb and Sn. In our tests it moved some heavy elements' by next to nothing, and Bi's in Bi₂Se₃ by over half.", "The remaining notes are on the crystal's structure and ground state.", "Without spin–orbit coupling, the gap in r²SCAN+rVV10 of a halide of Tl or Pb is typically about 10% too narrow."], "structure": {"cell": {"a": 7.444, "b": 12.893, "c": 11.312, "beta": 102.68}, "sites": [["Pb", "2a", 0, 0, 0], ["Sn", "2d", 0, 0.5, 0.5], ["Sn", "4g", 0, 0.3333, 0], ["Sn", "4h", 0, 0.1667, 0.5], ["Cl", "4i", 0.1238, 0, 0.3687], ["Cl", "4i", 0.2939, 0, 0.8682], ["Cl", "8j", 0.1231, 0.3329, 0.3705], ["Cl", "8j", 0.2128, 0.1691, 0.1315]], "relaxed_in": "r²SCAN+rVV10", "starting_structure": "a calculated one from the Alexandria database"}, "values": {"sites": {"Sn1": {"isomer_shift_mm_per_s": 4.41, "quadrupole_splitting_mm_per_s": -0.38, "Vzz_1e21_V_per_m2": 4.62, "asymmetry": 0.01, "Vzz_axis": "at 60° to its shortest bond (to Cl)"}, "Sn2": {"isomer_shift_mm_per_s": 4.41, "quadrupole_splitting_mm_per_s": -0.37, "Vzz_1e21_V_per_m2": 4.47, "asymmetry": 0.0, "Vzz_axis": "at 59° to its shortest bond (to Cl)"}, "Sn3": {"isomer_shift_mm_per_s": 4.41, "quadrupole_splitting_mm_per_s": -0.38, "Vzz_1e21_V_per_m2": 4.62, "asymmetry": 0.0, "Vzz_axis": "at 60° to its shortest bond (to Cl)"}}, "mean_isomer_shift_mm_per_s": 4.41}, "ground_state": {"method": "r²SCAN+rVV10", "program": "dft", "energy_above_hull_meV_per_atom": 97, "magnetic_order": "none"}, "notes_on_the_results": {"notes": ["By Löwdin's projections, Sn1's valence shell holds 1.98 s and 1.26 p electrons, of which the p orbital along the axis of Vzz holds 0.38 electrons, and the two across it 0.44 each on average; Sn2's valence shell holds 1.98 s and 1.28 p electrons, of which the p orbital along the axis of Vzz holds 0.39 electrons, and the two across it 0.45 each on average; Sn3's valence shell holds 1.98 s and 1.26 p electrons, of which the p orbital along the axis of Vzz holds 0.38 electrons, and the two across it 0.44 each on average. These counts move charge from anions to cations, so they compare only between sites with like neighbours, and to about 0.03 electron. In our tests an imbalance of under 0.2 electron followed the gradient poorly. In a few test crystals an s electron was worth about +3.6 mm/s of shift, and a p electron −0.4."]}, "run_times": {"this_property": ["r²SCAN+rVV10 single point with electric field gradients (18 atoms, 75 k-points): 32 s on 16 vCPUs (Intel Xeon).", "r²SCAN+rVV10 single point (18 atoms, 75 k-points): 12 s on 16 vCPUs (Intel Xeon).", "Together these used 12 vCPU-minutes."]}}